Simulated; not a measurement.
{"formula": "Bi3In5S12", "space_group": "C2/m", "property": "point defect", "of": {"defect": "S on Bi's site", "site": ["Bi", "4i", 0.3228, 0, 0.7698]}, "method": {"name": "r²SCAN supercell at one k-point, searched from several starting structures in PBEsol, corrected for its size, and set against HSE06's band edges", "program": "VASP 6.6.1, with our DFT code for the band edges and the permittivity, and pydefect 0.10.1 for the correction"}, "notes": ["Only the nearest neighbours are listed, so longer bonds may be left out.", "The remaining notes are on the crystal's structure and ground state.", "With spin–orbit coupling a gap in r²SCAN is usually too narrow, so it needn't be nearer the real one than the gap without."], "caution": "Some of these results are doubtful; see the notes after them.", "values": {"host_band_gap_eV": 2.09, "stable_charges": [1, -1], "further_charges_may_be_stable": true, "transition_levels": [{"charges": "+1/-1", "above_valence_band_eV": 1.26, "below_conduction_band_eV": 0.83}], "formation_energy_with_fermi_level_at_valence_band_top_eV": {"+1": -0.05, "-1": 2.47}, "formation_energy_with_fermi_level_in_mid_gap_eV": 1.0, "growth_for_these_energies": {"favours_the_defect": "most", "chemical_potentials_from_elements_at_0_K_eV": {"S": 0.0, "Bi": -1.1}, "in_equilibrium_with": ["the phases into which the crystal would decompose, in its place", "elemental S", "solid In₂S₃ from the Materials Project", "solid BiInS₃ (structure by analogy)"]}, "opposite_growth": {"chemical_potentials_from_elements_at_0_K_eV": {"S": -0.73, "Bi": 0.0}, "in_equilibrium_with": ["the phases into which the crystal would decompose, in its place", "elemental Bi", "solid In₂S₃ from the Materials Project", "solid BiInS₃ (structure by analogy)"], "adds_to_formation_energy_eV": 1.83}}, "structure": {"cell": {"a": 33.42, "b": 3.893, "c": 14.465, "beta": 90.37}, "sites": [["Bi", "4i", 0.1344, 0, 0.4855], ["Bi", "4i", 0.3228, 0, 0.7698], ["Bi", "4i", 0.447, 0, 0.2903], ["In", "2a", 0, 0, 0], ["In", "2c", 0, 0, 0.5], ["In", "4i", 0.0699, 0, 0.22], ["In", "4i", 0.2179, 0, 0.9161], ["In", "4i", 0.3264, 0, 0.2799], ["In", "4i", 0.4022, 0, 0.0058], ["S", "4i", 0.0057, 0, 0.3186], ["S", "4i", 0.0621, 0, 0.9013], ["S", "4i", 0.1144, 0, 0.6816], ["S", "4i", 0.1251, 0, 0.1028], ["S", "4i", 0.1931, 0, 0.3483], ["S", "4i", 0.2217, 0, 0.7372], ["S", "4i", 0.2277, 0, 0.0902], ["S", "4i", 0.3185, 0, 0.459], ["S", "4i", 0.3376, 0, 0.1016], ["S", "4i", 0.397, 0, 0.6897], ["S", "4i", 0.4473, 0, 0.473], ["S", "4i", 0.4661, 0, 0.8947]], "relaxed_in": "r²SCAN", "starting_structure": "a calculated one from the Materials Project"}, "ground_state": {"method": "r²SCAN", "program": "our DFT code", "energy_above_hull_meV_per_atom": 10, "magnetic_order": "none"}, "notes_on_the_results": {"notes": ["Charges from +1 to −1 were calculated, in a supercell of 120 atoms whose images lie 11.7 Å apart. There, at one mean-value k-point, away from Γ, VASP relaxed 13 defect structures with PBEsol, and then, with r²SCAN, the best at each charge that the defect held. A relaxation stops, often at its first step in the second functional, once it is predicted to gain under 4 meV more in the first or 8 meV in the second, and that gain is counted. One that runs out of steps may have up to 50 meV left. The size correction (after Kumagai and Oba) uses a static permittivity of 28 to 63 by axis. Of three sites it is on the one that is lowest at a charge of +1, by 0.41 and 0.43 eV in PBEsol. Its other charges were started only there, and on another site its levels may differ. Of the six sites that Bi has, only three were calculated.", "Aligned by the mean electrostatic potential, HSE06's valence-band top lies 0.33 eV below r²SCAN's, and its conduction-band bottom 0.12 eV above r²SCAN's, whose gap is 1.65 eV with the supercell's settings. These values leave out spin–orbit coupling, which narrows the ground state's gap by 0.12 eV. Unless it is said below, a deep level stays put while those edges move, so its depth changes by that edge's shift.", "The level (+1/−1) is where those two charges cross, but the charge 0 may be stable between them, since the search for a trapped electron found only one that has at most a quarter of its orbital on any one atom, and whose depth this method can't give. The charge of −1 may not be stable at all, since the state at a charge of 0 may lie lower.", "At a charge of +1, it has 5 S at 2.04 to 3.38 Å, where Bi had 5 S at 2.64 to 3.19 Å, and lies 0.8 Å off the site. At a charge of −1, it has 2 S at 2.07 Å, where Bi had 5 S at 2.64 to 3.19 Å (of which 3 S are now 3.27 to 3.44 Å away), and lies 0.4 Å off the site.", "These energies put the crystal 10 meV per atom above its competing phases of other formulas, which is within the functional's error, so it is taken as level with them, which narrows the chemical potentials' range or fixes them.", "These further numbers aren't settled. A state at a charge of 0 isn't counted, since a carrier might trap itself more deeply. If it is counted, then by r²SCAN's own states, at +1, 0 and −1, the metastable (+1/0) lies 0.79 eV below the conduction-band bottom. At a charge of 0 the search for a trapped electron found one that is bound by 0.10 eV, but only 12% of it lies on its leading atom. The distortion that traps the electron costs 0.20 eV, so that its light would peak at 1.80 eV.", "With the Fermi level less than 0.05 eV above the valence-band top its energy is below zero, so it would form until it had pushed the Fermi level back.", "The remaining notes are on the crystal's structure and ground state.", "The crystal's relaxation began in space group P1 with 40 atoms in the primitive cell, and ended within 0.03 Å of the higher symmetry of space group C2/m.", "The ground state's band edges weren't searched for again with spin–orbit coupling, so its gap with that may be too wide.", "Spin–orbit coupling narrows the gap in r²SCAN little, if at all. In our tests on such compounds of Pb, Bi or Po, that gap was typically 20 to 30% narrower than HSE06's, which may itself be too wide."], "on_the_method": {"known_error": "This sort of defect wasn't checked systematically, but donors' levels deeper than 0.1 eV were 0.4 eV from measured ones on average, and anion vacancies' 0.6 eV; formation energies were 0.5 eV off for Schottky and Frenkel pairs, nearly all in halides, and a like calculation of neutral oxygen vacancies was 0.8 eV off."}}, "run_times": {"this_property": ["Our DFT code, r²SCAN single point, 2 runs (40 atoms): 12 s (10 k-points) and 76 s (48 k-points) on 16 vCPUs (Intel Xeon).", "Our DFT code, HSE06 single point with band energies (40 atoms, 6 k-points, bands at 4 k-points): 5.5 min on 32 vCPUs (Intel Xeon).", "Our DFT code, r²SCAN single point with band energies (40 atoms, 20 k-points, bands at 4 k-points): 17 s on 16 vCPUs (AMD EPYC).", "Our DFT code, r²SCAN DFPT Γ-point phonons, permittivity and Born charges with their ground state (40 atoms, 20 k-points, further k-points of its own for the field's response): 21 min on 16 vCPUs (Intel Xeon).", "Our DFT code, r²SCAN DFPT Γ-point phonons with their ground state (40 atoms, 64 k-points): 74 min on 16 vCPUs (Intel Xeon).", "pydefect, finite-size charge corrections, 15 runs: 3 to 5 s each on 4 vCPUs (AMD EPYC), summing to 52 s.", "Its runs, timed or not, include those on the perfect crystal, and any on an element, but not those behind its hull of competing phases."]}}